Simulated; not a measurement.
{"formula": "LaYZn2Ga2", "space_group": "P-3m1", "property": "orbital make-up of the electronic states", "method": {"name": "r²SCAN, with Löwdin's projections of the states", "program": "our DFT code", "known_error": "In our tests on 61 crystals, our DFT code and VASP agreed within 0.05 eV on a centre and 1 point on a share nine times in ten, but another choice of orbitals often changes a share by 10 to 60% of itself, and typically moves a centre by 0.1 eV, or by 0.3 for an early metal's d and 0.7 for a metal's p."}, "notes": ["Our DFT code projects the states on free atoms' orbitals, made orthogonal by Löwdin's method, and our own script averages over energy, so counts and shares are approximate.", "A shell's centre is the mean energy of the middle 80% of its filled states, over all its element's atoms, and its marks are the means around their 10% and 90% points. Its count includes its share of the bonds, so a formally empty shell has one too.", "In our tests against measurement (in arXiv:1505.05245 and arXiv:2007.11150), r²SCAN put the d states of Zn and Cd 1.6 to 3.2 eV too high.", "Energies are from the Fermi level, and states are counted down to −12 eV, or −17 for La 5d, Y 4d, Zn 3d, Ga 4s and Ga 4p. A shell may have gaps between its marks, so its centre is a mean and needn't be a level. Weight in a distant band can pull a mark far out, and the centre too.", "Densities of states are of both spins, and are converged to about 5%, except beside narrow peaks and in dips. Those at the Fermi level are averaged over about 0.1 eV, so beside a steep edge they take in its tail.", "The rest of the states lies in shells that aren't named, such as most elements' outer s, or in no orbital, as between the atoms. Most metals' empty p shells aren't projected on, so their neighbours' counts and shares take in part of that weight.", "The d shells of La and Y are wide enough to take in part of the neighbours' states, so their weight in the filled states and at the Fermi level can be too high.", "The f shell of La is empty in the free atom, so its count is mixed in from other states, and its weight in the filled states and at the Fermi level depends much on the projection."], "values": {"filled_shells": {"La 5d": {"electrons_per_atom": 2.3, "centre_eV": -1.79, "lower_mark_eV": -6.2, "upper_mark_eV": -0.2}, "La 4f": {"electrons_per_atom": 0.1, "centre_eV": -1.43, "lower_mark_eV": -4.8, "upper_mark_eV": -0.2}, "Y 4d": {"electrons_per_atom": 2.3, "centre_eV": -2.32, "lower_mark_eV": -6.5, "upper_mark_eV": -0.3}, "Zn 3d": {"electrons_per_atom": 9.9, "centre_eV": -7.42, "lower_mark_eV": -7.7, "upper_mark_eV": -7.2}, "Ga 4s": {"electrons_per_atom": 1.3, "centre_eV": -6.43, "lower_mark_eV": -8.1, "upper_mark_eV": -3.1}, "Ga 4p": {"electrons_per_atom": 2.9, "centre_eV": -1.94, "lower_mark_eV": -5.2, "upper_mark_eV": -0.5}}, "states_at_the_fermi_level_per_eV_per_atom": 0.45, "mean_states_per_eV_per_atom_in_ranges_from_the_fermi_level": {"−1.5 to 0 eV": 0.63, "−0.3 to 0 eV": 0.51, "0 to 0.3 eV": 0.4, "0 to 1.5 eV": 0.46}, "shares_at_the_fermi_level_percent": {"La 5d": 39, "Y 4d": 29, "Ga 4p": 21, "La 4f": 2, "Zn 3d": 1, "the rest": 8}, "states_at_the_fermi_level_per_eV_per_atom_of_its_element": {"La 5d": 1.04, "La 4f": 0.051, "Y 4d": 0.77, "Zn 3d": 0.017, "Ga 4s": 0.006, "Ga 4p": 0.28}}, "structure": {"cell": {"a": 4.41, "c": 7.716}, "sites": [["La", "1a", 0, 0, 0], ["Y", "1b", 0, 0, 0.5], ["Zn", "2d", "1/3", "2/3", 0.2835], ["Ga", "2d", "1/3", "2/3", 0.7287]], "relaxed_in": "r²SCAN", "starting_structure": "a calculated one from the Alexandria database"}, "ground_state": {"method": "r²SCAN", "program": "our DFT code", "energy_above_hull_meV_per_atom": 7, "magnetic_order": "none"}, "notes_on_the_results": {"notes": ["Within 1.5 eV of the Fermi level the density of states, per eV and atom and averaged over about 0.1 eV, is highest (1.00) at −0.95 eV. It stays above half of that from −1.33 to −0.58 eV. Within 1.5 eV of the Fermi level it is lowest (0.24) at +1.40 eV."]}, "run_times": {"this_property": ["Our DFT code, r²SCAN single point with density of states (6 atoms, 405 k-points, 2,601-point k-mesh for the density of states): 14 s on 16 vCPUs (AMD EPYC)."]}}